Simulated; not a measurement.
{"formula": "BaPtBr5", "space_group": "C2/c", "property": "plasma frequency and Fermi velocity", "method": {"name": "r²SCAN+rVV10", "program": "The DFT code and BoltzTraP2 26.3.1", "known_error": "In our tests on 28 metals, its plasma frequencies missed the measured ones by 13% in the median and were mostly too high, most of all in the magnets Fe and FeSn, at 1.7 and 2.6 times the measured."}, "caution": "Some of these results are doubtful; see the notes after them.", "values": {"plasma_frequency_eV": null, "rms_fermi_velocity_1e5_m_per_s": null, "resistivity_times_mean_free_path_1e-16_ohm_m2": null}, "structure": {"cell": {"a": 11.744, "b": 6.857, "c": 11.062, "beta": 113.7}, "sites": [["Ba", "4e", 0, 0.4821, 0.25], ["Pt", "4a", 0, 0, 0], ["Br", "4e", 0, 0.9722, 0.25], ["Br", "8f", 0.1234, 0.3017, 0.5479], ["Br", "8f", 0.1882, 0.1966, 0.1156]], "relaxed_in": "r²SCAN+rVV10", "starting_structure": "a calculated one from the Alexandria database"}, "ground_state": {"method": "r²SCAN+rVV10", "program": "dft", "energy_above_hull_meV_per_atom": 47, "magnetic_order": "none"}, "notes_on_the_results": {"notes": ["The sums over the Fermi surface are at 300 K, without spin–orbit coupling. The plasma frequency is Drude's, unscreened. All electrons are taken to have one mean free path λ, which isn't calculated. Correlations that make electrons heavier are left out. The figures below failed a check, so they are only a guide, and aren't given as values.", "The plasma frequency is 3.06 eV along c, 0.53 normal to the bc plane and 0.48 along b, with a root mean square of 1.81. The root-mean-square velocity is 7.18 × 10⁵ m/s. On their own k-mesh, these sums have 0.071 states per eV and atom at the Fermi level.", "The resistivity times λ is 43.8 × 10⁻¹⁶ Ω m² along c, 820 normal to the bc plane and 1100 along b, with a harmonic mean of 120. A product of over 999 isn't given as a value, since it is only rough, and the k-mesh's noise can make it far too low.", "These figures aren't settled: between the two densest k-meshes that were used, the lowest, the middle and the highest plasma frequency differ by 0.09, 0.32 and 0.76 eV, and their root mean square by 24%.", "These figures fail our check of the slopes at some points, where the interpolated ones are about 30% too shallow.", "The remaining notes are on the crystal's structure and ground state.", "The crystal's relaxation moved far from the starting structure.", "The crystal's strongest bonds, judged by their lengths, formed layers before its relaxation, and now form a three-dimensional network.", "The ground state's bands, in r²SCAN+rVV10, touch or overlap only slightly, and that functional can close a real gap."]}, "run_times": {"this_property": ["r²SCAN+rVV10 single point with band energies, 20 runs (14 atoms, 64 k-points): from 12 s (bands at 57 k-points) to 81 s (bands at 1,110 k-points) on 16 vCPUs (Intel Xeon), summing to 18 min.", "BoltzTraP2, band interpolation and Boltzmann transport, 5 runs (14 atoms, 2 bands): from 2 s (57 irreducible k-points) to 42 s (2,842 irreducible k-points) on 4 vCPUs (AMD EPYC), summing to 54 s.", "BoltzTraP2, band interpolation and Boltzmann transport (14 atoms, 2 bands, 8,878 irreducible k-points): 3.3 min on 32 vCPUs (AMD EPYC).", "Together these used 6.7 vCPU-hours."]}}